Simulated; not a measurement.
{"formula": "CaEu(CN2)Br2", "space_group": "Cm", "property": "refractive index and optical absorption", "method": {"name": "r²SCAN by independent particles, moved to HSE06's gap, without excitons, local fields, phonons or spin–orbit coupling", "program": "dft", "known_error": "We have no test on magnets, and in our tests on 54 other crystals with direct gaps over 1.2 eV, it missed the refractive index measured below the gap by 3% on average."}, "notes": ["The onsets share the error of HSE06's gap. In our tests on three rock-salt chalcogenides of divalent europium, HSE06's gap was 1 to 1.5 eV narrower than the measured one, and we have no test on its other compounds.", "Coordinates of k are in the reciprocal axes of the conventional cell.", "The remaining notes are on the crystal's structure and ground state.", "r²SCAN can make the volume of a compound of divalent Eu 5% too small.", "r²SCAN puts europium's filled 4f states too high, so the real gap may be much wider than r²SCAN's.", "r²SCAN can choose the wrong magnetic order, or give one to a crystal that really has none."], "caution": "Some of these results are doubtful; see the notes after them.", "values": {"refractive_index_at_long_wavelengths": 1.86, "electronic_permittivity": 3.44, "refractive_index_at_589_nm": 1.9, "refractive_index_at_589_nm_by_polarisation": {"at 22° from c": 1.81, "along b": 1.83, "at 15° from a": 2.05}, "birefringence_at_long_wavelengths": 0.221, "birefringence_at_589_nm": 0.239, "abbe_number": 21, "onset_of_direct_absorption_at_1_per_μm_eV": 3.42, "onset_above_band_gap_eV": 0.14, "onset_of_direct_absorption_at_10_per_μm_eV": 3.52, "direct_absorption_at_589_nm_per_μm": 0, "efficiency_of_an_ideal_solar_cell_0.5_μm_thick_by_direct_absorption_percent": 1.6}, "structure": {"cell": {"a": 9.731, "b": 4.164, "c": 7.41, "beta": 97.51}, "sites": [["Ca", "2a", 0, 0, 0], ["Eu", "2a", 0.3673, 0, 0.5746], ["C", "2a", 0.686, 0, 0.7989], ["N", "2a", 0.5696, 0, 0.8469], ["N", "2a", 0.8025, 0, 0.7514], ["Br", "2a", 0.0585, 0, 0.434], ["Br", "2a", 0.3134, 0, 0.1347]], "relaxed_in": "r²SCAN", "starting_structure": "a calculated one from the Open Quantum Materials Database"}, "ground_state": {"method": "r²SCAN", "program": "dft", "energy_above_hull_meV_per_atom": 14, "magnetic_order": "ferromagnetic", "kind_of_order_is_decided_in_this_method": false}, "notes_on_the_results": {"notes": ["Every transition is moved up by 2.02 eV, which makes the least direct gap 3.35 eV, as in HSE06. The band gap in HSE06 is 3.28 eV, and without phonons nothing is absorbed between the two.", "The transition across r²SCAN's least direct gap, at the zone-boundary point k = (1, 0, 0), is forbidden or nearly so: its Kane energy 2|p|²/m is under 0.01 eV. No transition at that point up to 3.0 eV higher has a mean Kane energy of 1 eV.", "The polarisations' onsets lie close together: their spread, from where one reaches 1 per μm to where all do, is 0.07 eV.", "Up to 10 eV, the mean ε₂, smoothed by 0.1 eV, has peaks of 1.9 at 3.6 eV, 0.79 at 4.2 eV, 0.52 at 5.2 eV and 6.1 at 9.5 eV.", "The shift exceeds the gap that it corrects, so the strength of the absorption near the edge is uncertain. Where that absorption is strong, the index is uncertain too, even at long wavelengths. In a magnet one shift for all transitions is crude, and those within an ion's own shell, which colour many such crystals, are missing. Local fields, which are strong in a molecule or a molecular ion, would lower the index most along its bonds, and can halve the birefringence. r²SCAN misplaces the f levels of Eu, so the transitions from or to them are unreliable.", "The remaining notes are on the crystal's structure and ground state.", "The magnetic order is undecided, since the lowest states are too close to rank with confidence.", "The gap depends on the order: in r²SCAN and on the same k-points, another state, with opposed spins and no net moment, has a gap that is 0.08 eV wider."]}, "run_times": {"this_property": ["HSE06 single point with band energies (7 atoms, 50 k-points, bands at 8 k-points, spin-polarised): 36 s on 16 vCPUs (Intel Xeon).", "r²SCAN single point with independent-particle optics (7 atoms, 288 k-points, 77 bands, k·p interpolation between the k-points, spin-polarised): 50 s on 16 vCPUs (Intel Xeon).", "r²SCAN single point with independent-particle optics (7 atoms, 288 k-points, 1 k-point for the optics, 28 empty bands, spin-polarised): 54 s on 16 vCPUs (Intel Xeon).", "Together these used 37 vCPU-minutes."]}}